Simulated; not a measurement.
{"formula": "Rb2NiBr2Cl4", "space_group": "I4/mmm", "property": "Bader charges", "method": {"name": "r²SCAN+U+rVV10 (U = 2.4 eV on Ni), with Bader's analysis of the density", "program": "our DFT code", "known_error": "In our tests on over 100 crystals, our DFT code's and VASP's mean charges of an element differed by 0.01 e in the median, and by about 0.3 e at most, in perchlorates, where our DFT code's match a calculation with all the electrons."}, "notes": ["A Bader charge is not an oxidation state: in a salt it's usually smaller, and in an alloy it also counts how the atoms share the space.", "Our own script averages the atoms' charges, and gives any maximum of the density on a bond between two like atoms of a non-metal or metalloid to those atoms.", "The remaining notes are on the crystal's structure and ground state.", "In a compound of low-spin Fe, Co or Ni without moments, the gap in r²SCAN+U+rVV10 can be too wide as well as too narrow."], "structure": {"cell": {"a": 7.087, "c": 9.48}, "sites": [["Rb", "4d", 0, 0.5, 0.25], ["Ni", "2a", 0, 0, 0], ["Br", "4e", 0, 0, 0.2534], ["Cl", "8h", 0.2227, 0.2227, 0]], "relaxed_in": "r²SCAN+U+rVV10 (U = 2.4 eV on Ni)", "starting_structure": "a calculated one from the Alexandria database"}, "values": {"mean_charges_e": {"Rb": 0.86, "Ni": 1.04, "Br": -0.37, "Cl": -0.51}, "mean_basin_volumes_Å3": {"Rb": 25.9, "Ni": 8.8, "Br": 32.6, "Cl": 28.1}}, "ground_state": {"method": "r²SCAN+U+rVV10", "program": "our DFT code", "energy_above_hull_meV_per_atom": 150, "magnetic_order": "none"}, "run_times": {"this_property": ["Our DFT code, r²SCAN+U+rVV10 single point with Bader charges (9 atoms, 192 k-points): 35 s on 4 vCPUs (Intel Xeon)."]}}